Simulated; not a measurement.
{"formula": "C2H6N4NaO4P", "space_group": "C2/c", "property": "band gap", "method": {"name": "HSE06, without phonons or spin–orbit coupling, but for the values that name the coupling", "program": "dft"}, "notes": ["Coordinates of k are in the reciprocal axes of the conventional cell."], "structure": {"cell": {"a": 8.87, "b": 11.625, "c": 6.766, "beta": 103.74}, "sites": [["Na", "4a", 0, 0, 0], ["C", "8f", 0.2068, 0.403, 0.1336], ["P", "4e", 0, 0.2545, 0.25], ["O", "8f", 0.0204, 0.1937, 0.4485], ["O", "8f", 0.1949, 0.0183, 0.816], ["N", "8f", 0.1457, 0.3758, 0.9388], ["N", "8f", 0.1562, 0.3427, 0.2796], ["H", "8f", 0.0852, 0.3012, 0.9098], ["H", "8f", 0.1931, 0.4138, 0.8329], ["H", "8f", 0.2187, 0.3598, 0.4227]], "relaxed_in": "r²SCAN+rVV10", "starting_structure": "a calculated one from the Materials Project"}, "values": {"band_gap_eV": 6.47, "gap_type": "direct", "valence_top_at": "zone-boundary point k = (0, 1, 0)", "conduction_bottom_at": "zone-boundary point k = (0, 1, 0)", "least_direct_gap_eV": 6.47, "band_gap_with_spin_orbit_eV": 6.47}, "ground_state": {"method": "r²SCAN+rVV10", "program": "dft", "energy_above_hull_meV_per_atom": 38, "band_gap_eV": 5.39, "magnetic_order": "none"}, "notes_on_the_results": {"notes": ["Spin–orbit coupling doesn't change the gap in r²SCAN on this structure, and so is taken not to change HSE06's."], "on_the_method": {"known_error": "In our tests on 19 crystals other than halides to which it gave over 6 eV, HSE06 missed the measured gap, mostly an edge of absorption, by 0.65 eV on average, and was usually too narrow."}}, "run_times": {"this_property": ["HSE06 single point with band energies (36 atoms, 3×3×3 k-mesh, bands at 6 k-points): 37 s on 16 vCPUs (AMD EPYC).", "r²SCAN single point (36 atoms, 30 k-points): 18 s on 4 vCPUs (AMD EPYC).", "r²SCAN single point (36 atoms, 135 k-points): 10 s on 16 vCPUs (AMD EPYC).", "r²SCAN single point with band energies, 2 runs (36 atoms, 30 k-points): 7 s (bands at 13 k-points) and 12 s (bands at 74 k-points) on 16 vCPUs (AMD EPYC).", "r²SCAN+SOC single point with band energies (36 atoms, 30 k-points, with a search for the band edges over many further k-points): 22 s on 16 vCPUs (AMD EPYC).", "Together these used 25 vCPU-minutes.", "Of these, the runs added for a study of the band edges with spin–orbit coupling (methods run: r²SCAN, r²SCAN+SOC) used 15 vCPU-minutes.", "A calculation may also rest on runs that weren't added for it."]}}